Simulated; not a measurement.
{"formula": "TaNb3Ru6", "space_group": "P2_1/m", "property": "relaxed structure and formation energy", "method": {"name": "r²SCAN", "program": "dft", "known_error": "On alloys and other crystals with few anions or none in our tests, it missed measured formation enthalpies by 0.05 eV per atom and volumes by 1.5% on average. Its competing phases and elements may have used any of our builds. Put on one zero, their energies agreed within 0.13 meV per atom in nine of ten, but about one magnetic run in fifty ended in another state."}, "notes": ["A learned potential took the relaxation's first steps, and DFT finished it. No distortion of lower symmetry was looked for, except any that an order of spins or orbitals brings, so the crystal may be unstable against one.", "The values with spin–orbit coupling rest on a further run, with no atom moved. All the others leave it out.", "The hull is built from a list of measured and predicted phases of these elements, in the same method. Most of those were relaxed by a learned potential and then loosely by DFT, which in a few left the potential's cell as it was.", "In our tests the cohesive energies of 22 transition metals missed by 0.4 eV per atom on average, and a compound carries its elements' errors in proportion.", "The states at the Fermi level are averaged over about 0.1 eV.", "A label such as Nb1 counts that element's sites, in the structure's order.", "The formation energy is relative to bcc Ta, bcc Nb and hcp Ru.", "Our list of phases has no other structure of this formula, so none was compared."], "structure": {"cell": {"a": 7.616, "b": 4.454, "c": 9.748, "beta": 110.95}, "sites": [["Ta", "2e", 0.0513, 0.25, 0.4118], ["Nb", "2e", 0.2055, 0.25, 0.0168], ["Nb", "2e", 0.4878, 0.25, 0.6277], ["Nb", "2e", 0.6284, 0.25, 0.1954], ["Ru", "2e", 0.1564, 0.25, 0.6993], ["Ru", "2e", 0.3253, 0.25, 0.3267], ["Ru", "2e", 0.5473, 0.25, 0.9149], ["Ru", "2e", 0.7443, 0.25, 0.4928], ["Ru", "2e", 0.8469, 0.25, 0.8254], ["Ru", "2e", 0.9299, 0.25, 0.1321]], "relaxed_in": "r²SCAN", "before_relaxation": {"source": "a calculated one from the Alexandria database", "space_group": "P2_1/m", "cell": {"a": 7.657, "b": 4.492, "c": 9.817, "beta": 110.89}, "sites": [["Ta", "2e", 0.0508, 0.25, 0.4119], ["Nb", "2e", 0.2078, 0.25, 0.0167], ["Nb", "2e", 0.4861, 0.25, 0.627], ["Nb", "2e", 0.6272, 0.25, 0.1969], ["Ru", "2e", 0.1555, 0.25, 0.6995], ["Ru", "2e", 0.3253, 0.25, 0.3256], ["Ru", "2e", 0.5472, 0.25, 0.9151], ["Ru", "2e", 0.7447, 0.25, 0.4942], ["Ru", "2e", 0.8465, 0.25, 0.8256], ["Ru", "2e", 0.9301, 0.25, 0.1318]]}}, "values": {"formation_energy_eV_per_atom": -0.263, "energy_above_hull_meV_per_atom": 64, "cohesive_energy_eV_per_atom": 6.77, "band_gap_eV": 0.0, "states_at_fermi_level_per_eV_per_atom": 0.58, "unenhanced_sommerfeld_coefficient_mJ_per_K2_per_mol_of_atoms": 1.37, "density_g_per_cm3": 11.47, "volume_Å3_per_atom": 15.44, "magnetic_order": "none", "formation_energy_with_spin_orbit_eV_per_atom": -0.266, "band_gap_with_spin_orbit_eV": 0.0, "states_at_fermi_level_with_spin_orbit_per_eV_per_atom": 0.58, "dimensions_of_bonding": 3, "is_polar": false, "nearest_neighbours_Å": {"Ta–Ru": 2.51, "Nb–Ru": 2.58}, "neighbours": {"Ta": "8 Ru at 2.51 to 2.72 Å, 2 Ta at 3.08 Å and 2 Nb at 3.16 and 3.24 Å", "Nb1": "11 Ru at 2.66 to 3.10 Å and 1 Nb at 3.06 Å", "Nb2": "9 Ru at 2.59 to 2.85 Å, 4 Nb (2 at 3.13 and 2 at 3.39 Å) and 1 Ta at 3.24 Å", "Nb3": "8 Ru at 2.58 to 3.01 Å, 3 Nb (1 at 3.06 and 2 at 3.13 Å) and 1 Ta at 3.16 Å", "Ru1 and Ru4": "3 Ta at 2.62 to 2.72 Å, 4 Nb at 2.71 to 2.98 Å and 7 Ru at 2.97 to 3.17 Å", "Ru2": "1 Ta at 2.51 Å, 5 Nb at 2.59 to 3.01 Å and 6 Ru at 2.74 to 3.02 Å [distorted anticuboctahedron]", "Ru3": "7 Nb at 2.58 to 3.10 Å and 5 Ru at 2.72 to 3.01 Å [distorted anticuboctahedron]", "Ru5": "4 Nb (1 at 2.70, 1 at 2.72 and 2 at 2.82 Å) and 8 Ru at 2.72 to 3.05 Å", "Ru6": "1 Ta at 2.55 Å, 4 Nb (1 at 2.58, 2 at 2.66 and 1 at 2.71 Å) and 7 Ru at 2.74 to 2.98 Å [anticuboctahedron]"}, "lowest_mixture_of_other_formulas": [{"formula": "TaNb2Ru5", "space_group": "Pbam", "share_of_atoms": 0.8, "formation_energy_eV_per_atom": -0.332, "structure_is_by_analogy": true}, {"formula": "NbRu", "space_group": "Immm", "share_of_atoms": 0.2, "formation_energy_eV_per_atom": -0.309, "structure_is_by_analogy": true}], "energy_above_that_mixture_meV_per_atom": 64}, "notes_on_the_results": {"notes": ["No lower state came from starting with parallel or opposed spins."]}, "run_times": {"relaxation_and_ground_state": ["The learned potential PET-MAD, first guess at the structure, which DFT may not use (20 atoms): 19 s on 4 vCPUs (AMD EPYC).", "r²SCAN single point (20 atoms, 36 k-points, spin-polarised): 89 s on 4 vCPUs (Intel Xeon).", "r²SCAN single point, 12 runs: from 13 s (20 atoms, 120 k-points, light settings) to 97 s (40 atoms, 48 k-points, spin-polarised, light settings) on 16 vCPUs, summing to 7.7 min.", "r²SCAN relaxation (20 atoms, 120 k-points, 7 steps): 45 s on 16 vCPUs (Intel Xeon).", "r²SCAN single point with band energies (20 atoms, 144 k-points, bands at 222 k-points): 44 s on 16 vCPUs (Intel Xeon).", "r²SCAN single point with density of states (20 atoms, 60 k-points, 480-point k-mesh for the density of states): 37 s on 16 vCPUs (Intel Xeon).", "r²SCAN+SOC single point with density of states (20 atoms, 60 k-points, 480-point k-mesh for the density of states): 2.2 min on 16 vCPUs (Intel Xeon).", "Together these used 3.3 vCPU-hours."]}}